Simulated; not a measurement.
{"formula": "NaSbTe2", "space_group": "R-3m", "property": "spin–orbit splittings at the band edges", "method": {"name": "r²SCAN with spin–orbit coupling", "program": "dft", "known_error": "In our tests on 11 semiconductors with no atom heavier than tellurium, r²SCAN's split-off energies were typically 5% under the measured ones (in Carrier and Wei, arXiv:cond-mat/0403409), while its gaps are usually too narrow, and its spin splittings have had only one test against measurement (Sakano et al., arXiv:1205.3005)."}, "notes": ["The bands, and so the gap, were made self-consistent with spin–orbit coupling, with no atom moved.", "The crystal has an inversion, which with time reversal keeps every level twofold, so no band's spins are split.", "Coordinates of k are in the reciprocal axes of the conventional cell.", "The remaining notes are on the crystal's structure and ground state.", "Without spin–orbit coupling, a narrow gap in r²SCAN+rVV10 of a compound of Sb, Te, Hg or Tl can be too wide as well as too narrow.", "With spin–orbit coupling a gap in r²SCAN+rVV10 is usually too narrow, so it needn't be nearer the real one than the gap without."], "structure": {"cell": {"a": 4.373, "c": 22.466}, "sites": [["Na", "3a", 0, 0, 0], ["Sb", "3b", 0, 0, 0.5], ["Te", "6c", 0, 0, 0.2452]], "relaxed_in": "r²SCAN+rVV10", "starting_structure": "a calculated one from the Materials Project"}, "values": {"r²SCAN_gap_without_the_coupling_eV": 1.0, "r²SCAN_gap_with_the_coupling_eV": 0.82, "valence_top_at": "near k = (0.11, 0, 1.42)", "conduction_bottom_at": "zone-boundary point k = (0, 0, 1.5)", "valence_spin_splitting_meV": 0, "valence_spin_splitting_coefficient_α_eV_Å": 0, "conduction_spin_splitting_meV": 0, "conduction_spin_splitting_coefficient_α_eV_Å": 0}, "measured": ["Measured on NaSbTe2 (alloy, Fm-3m): band gap 0.47 eV."], "ground_state": {"method": "r²SCAN+rVV10", "program": "dft", "energy_above_hull_meV_per_atom": 0, "magnetic_order": "none"}, "notes_on_the_results": {"notes": ["Without the coupling, neither edge is a threefold level that lies clear of the other bands, so no split-off energy is given."]}, "run_times": {"this_property": ["r²SCAN single point, 2 runs (4 atoms): 6 s (81 k-points) and 6 s (338 k-points) on 4 vCPUs (Intel Xeon).", "r²SCAN single point with band energies, 3 runs (4 atoms, 81 k-points): from 4 s (bands at 30 k-points) to 16 s (bands at 51 k-points) on 4 vCPUs (Intel Xeon), summing to 30 s.", "r²SCAN+SOC single point with band energies (4 atoms, 81 k-points, with a search for the band edges over many further k-points): 7 s on 16 vCPUs (Intel Xeon).", "Together these used 4.7 vCPU-minutes."]}}